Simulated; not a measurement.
{"series": "Responses to fields and strains: ZrO2 with 2n Mo on cation sites and n cation vacancies, in a cell of 32 formula units, stress-free", "what_changes": "the number n", "about": "These values are gathered from the members' own records, and the series may have further members that aren't given here. A pair of members is compared in the methods that have both. The methods disagree on it if two put it in opposite orders, each by more than any stated margin, and it's otherwise too close to tell if one is within that margin. Signs are counted likewise. A percentage is null where the mean size is within the margin. Agreement between methods doesn't show that they're right.", "quantities": [{"quantity": "the polar phase's mean static permittivity", "methods_and_checks": ["DFT, for one domain at 0 K, from structures that the learned potential PET-MAD proposed. Each functional has its own relaxations. Against measurements, the static permittivity of stress-free cells in r²SCAN+rVV10 had errors of −31 to +145% (8 values) in HfO2 and its alloys and −11 to +27% (6 values) in ZrO2 and its alloys."], "members": [{"member": "n = 0 (Zr32O64)", "r²SCAN+rVV10": 25.0, "r²SCAN": 25.8, "PBEsol": 26.4, "LDA": 24.5, "HSE06": 24.8}, {"member": "n = 1 (Zr29Mo2O64)", "r²SCAN+rVV10": 27.2, "r²SCAN": 28.5, "PBEsol": 28.3, "LDA": 25.5, "HSE06": 28.2}, {"member": "n = 2 (Zr26Mo4O64)", "note": "In HSE06 the polar cell lies 29% of the way from the pure phase to the tetragonal phase, so its piezoelectric constants can be far from an undistorted one's.", "r²SCAN+rVV10": 30.2, "r²SCAN": 30.0, "PBEsol": 32.0, "LDA": 29.0, "HSE06": 30.6}], "agreement": {"margin": 0.3, "all methods": {"on_each_member's_sign": {"agree": 3, "disagree": 0}, "on_each_pair's_order": {"agree": 3, "disagree": 0}}, "r²SCAN against r²SCAN+rVV10": {"on_each_member's_sign": {"agree": 3, "disagree": 0}, "on_each_pair's_order": {"agree": 3, "disagree": 0}, "mean_difference": 0.633, "mean_absolute_difference_as_percent_of_the_mean_size": 2.8, "mean_absolute_difference_in_changes_between_members_as_percent_of_their_mean_size": 28.8}, "PBEsol against r²SCAN+rVV10": {"on_each_member's_sign": {"agree": 3, "disagree": 0}, "on_each_pair's_order": {"agree": 3, "disagree": 0}, "mean_difference": 1.43, "mean_absolute_difference_as_percent_of_the_mean_size": 5.2, "mean_absolute_difference_in_changes_between_members_as_percent_of_their_mean_size": 13.5}, "LDA against r²SCAN+rVV10": {"on_each_member's_sign": {"agree": 3, "disagree": 0}, "on_each_pair's_order": {"agree": 3, "disagree": 0}, "mean_difference": -1.13, "mean_absolute_difference_as_percent_of_the_mean_size": 4.1, "mean_absolute_difference_in_changes_between_members_as_percent_of_their_mean_size": 23.1}, "HSE06 against r²SCAN+rVV10": {"on_each_member's_sign": {"agree": 3, "disagree": 0}, "on_each_pair's_order": {"agree": 3, "disagree": 0}, "mean_difference": 0.4, "mean_absolute_difference_as_percent_of_the_mean_size": 1.9, "mean_absolute_difference_in_changes_between_members_as_percent_of_their_mean_size": 23.1}}}, {"quantity": "the polar phase's e33, in C/m²", "methods_and_checks": ["DFT, for one domain at 0 K, from structures that the learned potential PET-MAD proposed. Each functional has its own relaxations. Signs are for an axis along the polarisation, as counted from the fluorite structure. This quantity wasn't checked against measurements in HfO2 or ZrO2."], "members": [{"member": "n = 0 (Zr32O64)", "r²SCAN+rVV10": -1.66, "r²SCAN": -1.48, "PBEsol": -1.56, "LDA": -1.78, "HSE06": -1.41}, {"member": "n = 1 (Zr29Mo2O64)", "r²SCAN+rVV10": -2.0, "r²SCAN": -1.92, "PBEsol": -1.8, "LDA": -1.7, "HSE06": -1.86}, {"member": "n = 2 (Zr26Mo4O64)", "note": "In HSE06 the polar cell lies 29% of the way from the pure phase to the tetragonal phase, so its piezoelectric constants can be far from an undistorted one's.", "r²SCAN+rVV10": -1.65, "r²SCAN": -1.17, "PBEsol": -1.75, "LDA": -1.33, "HSE06": -0.39}], "agreement": {"margin": 0.015, "all methods": {"on_each_member's_sign": {"agree": 3, "disagree": 0}, "on_each_pair's_order": {"agree": 1, "disagree": 2}}, "r²SCAN against r²SCAN+rVV10": {"on_each_member's_sign": {"agree": 3, "disagree": 0}, "on_each_pair's_order": {"agree": 2, "disagree": 0, "too_close_to_tell": 1}, "mean_difference": 0.247, "mean_absolute_difference_as_percent_of_the_mean_size": 13.9, "mean_absolute_difference_in_changes_between_members_as_percent_of_their_mean_size": 114.3}, "PBEsol against r²SCAN+rVV10": {"on_each_member's_sign": {"agree": 3, "disagree": 0}, "on_each_pair's_order": {"agree": 2, "disagree": 0, "too_close_to_tell": 1}, "mean_difference": 0.0667, "mean_absolute_difference_as_percent_of_the_mean_size": 7.5, "mean_absolute_difference_in_changes_between_members_as_percent_of_their_mean_size": 85.7}, "LDA against r²SCAN+rVV10": {"on_each_member's_sign": {"agree": 3, "disagree": 0}, "on_each_pair's_order": {"agree": 1, "disagree": 1, "too_close_to_tell": 1}, "mean_difference": 0.167, "mean_absolute_difference_as_percent_of_the_mean_size": 13.9, "mean_absolute_difference_in_changes_between_members_as_percent_of_their_mean_size": 125.7}, "HSE06 against r²SCAN+rVV10": {"on_each_member's_sign": {"agree": 3, "disagree": 0}, "on_each_pair's_order": {"agree": 2, "disagree": 0, "too_close_to_tell": 1}, "mean_difference": 0.55, "mean_absolute_difference_as_percent_of_the_mean_size": 31.1, "mean_absolute_difference_in_changes_between_members_as_percent_of_their_mean_size": 320.0}}}, {"quantity": "the polar phase's d33 with its plane clamped, in pm/V", "methods_and_checks": ["DFT, for one domain at 0 K, from structures that the learned potential PET-MAD proposed. Each functional has its own relaxations. Signs are for an axis along the polarisation, as counted from the fluorite structure. This quantity wasn't checked against measurements in HfO2 or ZrO2."], "members": [{"member": "n = 0 (Zr32O64)", "r²SCAN+rVV10": -4.43, "r²SCAN": -3.9, "PBEsol": -4.29, "LDA": -4.76, "HSE06": -3.56}, {"member": "n = 1 (Zr29Mo2O64)", "r²SCAN+rVV10": -6.72, "r²SCAN": -6.45, "PBEsol": -6.12, "LDA": -5.29, "HSE06": -6.41}, {"member": "n = 2 (Zr26Mo4O64)", "note": "In HSE06 the polar cell lies 29% of the way from the pure phase to the tetragonal phase, so its piezoelectric constants can be far from an undistorted one's. The polar phase's softest strain has a modulus of 36 GPa in r²SCAN+rVV10, 33 GPa in r²SCAN, 33 GPa in PBEsol, 50 GPa in LDA and 27 GPa in HSE06, so the constants d that involve it are uncertain.", "r²SCAN+rVV10": -5.18, "r²SCAN": -3.79, "PBEsol": -5.85, "LDA": -4.21, "HSE06": -1.05}], "agreement": {"margin": 0.05, "all methods": {"on_each_member's_sign": {"agree": 3, "disagree": 0}, "on_each_pair's_order": {"agree": 2, "disagree": 1}}, "r²SCAN against r²SCAN+rVV10": {"on_each_member's_sign": {"agree": 3, "disagree": 0}, "on_each_pair's_order": {"agree": 2, "disagree": 1}, "mean_difference": 0.73, "mean_absolute_difference_as_percent_of_the_mean_size": 13.4, "mean_absolute_difference_in_changes_between_members_as_percent_of_their_mean_size": 48.9}, "PBEsol against r²SCAN+rVV10": {"on_each_member's_sign": {"agree": 3, "disagree": 0}, "on_each_pair's_order": {"agree": 3, "disagree": 0}, "mean_difference": 0.0233, "mean_absolute_difference_as_percent_of_the_mean_size": 8.6, "mean_absolute_difference_in_changes_between_members_as_percent_of_their_mean_size": 55.5}, "LDA against r²SCAN+rVV10": {"on_each_member's_sign": {"agree": 3, "disagree": 0}, "on_each_pair's_order": {"agree": 2, "disagree": 1}, "mean_difference": 0.69, "mean_absolute_difference_as_percent_of_the_mean_size": 16.7, "mean_absolute_difference_in_changes_between_members_as_percent_of_their_mean_size": 76.9}, "HSE06 against r²SCAN+rVV10": {"on_each_member's_sign": {"agree": 3, "disagree": 0}, "on_each_pair's_order": {"agree": 2, "disagree": 1}, "mean_difference": 1.77, "mean_absolute_difference_as_percent_of_the_mean_size": 32.5, "mean_absolute_difference_in_changes_between_members_as_percent_of_their_mean_size": 166.8}}}, {"quantity": "the tetragonal phase's mean static permittivity", "methods_and_checks": ["DFT, for one domain at 0 K, from structures that the learned potential PET-MAD proposed. Each functional has its own relaxations. Against measurements, the static permittivity of stress-free cells in r²SCAN+rVV10 had errors of −31 to +145% (8 values) in HfO2 and its alloys and −11 to +27% (6 values) in ZrO2 and its alloys."], "members": [{"member": "n = 0 (Zr32O64)", "r²SCAN+rVV10": 48.7, "r²SCAN": 56.8, "PBEsol": 51.5, "LDA": 40.2, "HSE06": 52.3}, {"member": "n = 1 (Zr29Mo2O64)", "note": "In r²SCAN+rVV10, r²SCAN, PBEsol and HSE06 the tetragonal cell has distorted with the cell's own period, and only 66 to 76% of the Hf and Zr that could have eight bonds keep them. That can halve its permittivity.", "r²SCAN+rVV10": 39.6, "r²SCAN": 41.8, "PBEsol": 42.2, "LDA": 39.7, "HSE06": 37.9}, {"member": "n = 2 (Zr26Mo4O64)", "note": "In every method the tetragonal cell has distorted with the cell's own period, and only 54 to 62% of the Hf and Zr that could have eight bonds keep them. That can halve its permittivity.", "r²SCAN+rVV10": 33.7, "r²SCAN": 34.0, "PBEsol": 34.7, "LDA": 34.8, "HSE06": 32.1}], "agreement": {"margin": 0.4, "all methods": {"on_each_member's_sign": {"agree": 3, "disagree": 0}, "on_each_pair's_order": {"agree": 3, "disagree": 0}}, "r²SCAN against r²SCAN+rVV10": {"on_each_member's_sign": {"agree": 3, "disagree": 0}, "on_each_pair's_order": {"agree": 3, "disagree": 0}, "mean_difference": 3.53, "mean_absolute_difference_as_percent_of_the_mean_size": 8.7, "mean_absolute_difference_in_changes_between_members_as_percent_of_their_mean_size": 52.0}, "PBEsol against r²SCAN+rVV10": {"on_each_member's_sign": {"agree": 3, "disagree": 0}, "on_each_pair's_order": {"agree": 3, "disagree": 0}, "mean_difference": 2.13, "mean_absolute_difference_as_percent_of_the_mean_size": 5.2, "mean_absolute_difference_in_changes_between_members_as_percent_of_their_mean_size": 12.0}, "LDA against r²SCAN+rVV10": {"on_each_member's_sign": {"agree": 3, "disagree": 0}, "on_each_pair's_order": {"agree": 3, "disagree": 0}, "mean_difference": -2.43, "mean_absolute_difference_as_percent_of_the_mean_size": 8.0, "mean_absolute_difference_in_changes_between_members_as_percent_of_their_mean_size": 64.0}, "HSE06 against r²SCAN+rVV10": {"on_each_member's_sign": {"agree": 3, "disagree": 0}, "on_each_pair's_order": {"agree": 3, "disagree": 0}, "mean_difference": 0.1, "mean_absolute_difference_as_percent_of_the_mean_size": 5.7, "mean_absolute_difference_in_changes_between_members_as_percent_of_their_mean_size": 35.3}}}, {"quantity": "the monoclinic phase's mean static permittivity", "methods_and_checks": ["DFT, for one domain at 0 K, from structures that the learned potential PET-MAD proposed. Each functional has its own relaxations. Against measurements, the static permittivity of stress-free cells in r²SCAN+rVV10 had errors of −31 to +145% (8 values) in HfO2 and its alloys and −11 to +27% (6 values) in ZrO2 and its alloys."], "members": [{"member": "n = 0 (Zr32O64)", "r²SCAN+rVV10": 19.8, "r²SCAN": 20.1, "PBEsol": 20.6, "LDA": 19.5, "HSE06": 19.2}, {"member": "n = 1 (Zr29Mo2O64)", "r²SCAN+rVV10": 20.8, "r²SCAN": 21.2, "PBEsol": 21.7, "LDA": 20.5, "HSE06": 20.5}, {"member": "n = 2 (Zr26Mo4O64)", "r²SCAN+rVV10": 21.3, "r²SCAN": 21.7, "PBEsol": 22.8, "LDA": 21.2, "HSE06": 21.0}], "agreement": {"margin": 0.2, "all methods": {"on_each_member's_sign": {"agree": 3, "disagree": 0}, "on_each_pair's_order": {"agree": 3, "disagree": 0}}, "r²SCAN against r²SCAN+rVV10": {"on_each_member's_sign": {"agree": 3, "disagree": 0}, "on_each_pair's_order": {"agree": 3, "disagree": 0}, "mean_difference": 0.367, "mean_absolute_difference_as_percent_of_the_mean_size": 1.8, "mean_absolute_difference_in_changes_between_members_as_percent_of_their_mean_size": 6.7}, "PBEsol against r²SCAN+rVV10": {"on_each_member's_sign": {"agree": 3, "disagree": 0}, "on_each_pair's_order": {"agree": 3, "disagree": 0}, "mean_difference": 1.07, "mean_absolute_difference_as_percent_of_the_mean_size": 5.2, "mean_absolute_difference_in_changes_between_members_as_percent_of_their_mean_size": 46.7}, "LDA against r²SCAN+rVV10": {"on_each_member's_sign": {"agree": 3, "disagree": 0}, "on_each_pair's_order": {"agree": 3, "disagree": 0}, "mean_difference": -0.233, "mean_absolute_difference_as_percent_of_the_mean_size": 1.1, "mean_absolute_difference_in_changes_between_members_as_percent_of_their_mean_size": 13.3}, "HSE06 against r²SCAN+rVV10": {"on_each_member's_sign": {"agree": 3, "disagree": 0}, "on_each_pair's_order": {"agree": 3, "disagree": 0}, "mean_difference": -0.4, "mean_absolute_difference_as_percent_of_the_mean_size": 1.9, "mean_absolute_difference_in_changes_between_members_as_percent_of_their_mean_size": 20.0}}}]}